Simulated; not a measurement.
{"formula": "KTaTeO6", "space_group": "P-31c", "property": "electric field gradients and quadrupole couplings", "method": {"name": "r²SCAN", "program": "dft", "known_error": "In our tests on 74 crystals, 83 quadrupole couplings of various elements lay typically 10% from the measured ones, and within 25% four times in five, though small ones can be far off."}, "notes": ["The gradients are for atoms at rest. Vzz is the tensor's principal value of largest size. A coupling is the size of eQVzz/h, for the isotope's tabulated quadrupole moment Q (Stone, IAEA, INDC(NDS)-0833, 2021).", "Spin–orbit coupling is left out, which can move the gradients at and beside Ta and Te. In our tests it moved some heavy elements' by next to nothing, and Bi's in Bi₂Se₃ by over half.", "The remaining notes are on the crystal's structure and ground state.", "In a wide-gap oxide of Ti, V, Nb, Ta, Mo or W, the gap in r²SCAN is typically 0 to 15% below the measured edge of absorption, by our tests."], "structure": {"cell": {"a": 5.299, "c": 11.757}, "sites": [["K", "2b", 0, 0, 0], ["Ta", "2c", "1/3", "2/3", 0.25], ["Te", "2d", "2/3", "1/3", 0.25], ["O", "12i", 0.0088, 0.395, 0.6573]], "relaxed_in": "r²SCAN", "starting_structure": "a calculated one from the Alexandria database"}, "values": {"sites": {"K": {"Vzz_1e21_V_per_m2": -1.27, "asymmetry": 0.0, "Vzz_axis": "along c", "isotope": "39K", "quadrupole_coupling_size_MHz": 1.85, "highest_NQR_line_MHz": 0.927}, "Ta": {"Vzz_1e21_V_per_m2": 13.3, "asymmetry": 0.0, "isotope": "181Ta", "quadrupole_coupling_size_MHz": 1019, "highest_NQR_line_MHz": 218}, "Te": {"Vzz_1e21_V_per_m2": 0.23, "asymmetry": 0.0}, "O": {"Vzz_1e21_V_per_m2": 9.31, "asymmetry": 0.17, "isotope": "17O", "quadrupole_coupling_size_MHz": 5.76, "highest_NQR_line_MHz": 1.72}}}, "ground_state": {"method": "r²SCAN", "program": "dft", "energy_above_hull_meV_per_atom": 62, "magnetic_order": "none"}, "notes_on_the_results": {"notes": ["The remaining notes are on the crystal's structure and ground state.", "The crystal lies 62 meV per atom above another structure of this formula, one built by analogy with a form of KTaWO₆, in space group Ima2."]}, "run_times": {"this_property": ["r²SCAN single point with electric field gradients (18 atoms, 196 k-points): 29 s on 4 vCPUs (Intel Xeon)."]}}